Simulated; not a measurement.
{"formula": "HgZnSe2", "space_group": "Pmn2_1", "property": "orbital make-up of the electronic states", "method": {"name": "r²SCAN+rVV10, with Löwdin's projections of the states", "program": "our DFT code", "known_error": "In our tests on 61 crystals, our DFT code and VASP agreed within 0.05 eV on a centre and 1 point on a share nine times in ten, but another choice of orbitals often changes a share by 10 to 60% of itself, and typically moves a centre by 0.1 eV, or by 0.3 for an early metal's d and 0.7 for a metal's p."}, "notes": ["Our DFT code projects the states on free atoms' orbitals, made orthogonal by Löwdin's method, and our own script averages over energy, so counts and shares are approximate.", "A shell's centre is the mean energy of the middle 80% of its filled states, over all its element's atoms, and its marks are the means around their 10% and 90% points. Its count includes its share of the bonds, so a formally empty shell has one too.", "In our tests against measurement (in arXiv:1505.05245 and arXiv:2007.11150), r²SCAN put the d states of Zn and Cd 1.6 to 3.2 eV too high.", "Energies are from the valence-band top, and states are counted down to −17 eV. A shell may have gaps between its marks, so its centre is a mean and needn't be a level. Weight in a distant band can pull a mark far out, and the centre too.", "The shares of the highest filled and the lowest empty state are means over any states that are degenerate with them. Those within 0.3 eV can differ, since a flatter band nearby can outweigh that state.", "These states are calculated without spin–orbit coupling, which would split Hg 5d and Se 4p."], "caution": "Some of these results are doubtful; see the notes after them.", "values": {"filled_shells": {"Hg 5d": {"electrons_per_atom": 10.0, "centre_eV": -6.71, "lower_mark_eV": -7.1, "upper_mark_eV": -5.3}, "Zn 3d": {"electrons_per_atom": 10.0, "centre_eV": -6.86, "lower_mark_eV": -7.1, "upper_mark_eV": -6.3}, "Se 4p": {"electrons_per_atom": 5.1, "centre_eV": -2.76, "lower_mark_eV": -6.2, "upper_mark_eV": -1.0}}, "shares_within_0.3_eV_of_the_valence_band_top_percent": {"Se 4p": 87, "Hg 5d": 9, "Zn 3d": 1, "the rest": 2}, "shares_within_0.3_eV_of_the_conduction_band_bottom_percent": {"Se 4p": 16, "Hg 5d": 1, "the rest": 83}, "shares_of_the_highest_filled_state_percent": {"Se 4p": 89, "Hg 5d": 9, "Zn 3d": 1, "the rest": 1}, "shares_of_the_lowest_empty_state_percent": {"Se 4p": 6, "the rest": 93}}, "structure": {"cell": {"a": 4.126, "b": 7.275, "c": 6.785}, "sites": [["Hg", "2a", 0, 0.0999, 0], ["Zn", "2a", 0, 0.4208, 0.4967], ["Se", "2a", 0, 0.1036, 0.6089], ["Se", "2a", 0, 0.4406, 0.134]], "relaxed_in": "r²SCAN+rVV10", "starting_structure": "a calculated one from the Alexandria database"}, "ground_state": {"method": "r²SCAN+rVV10", "program": "our DFT code", "energy_above_hull_meV_per_atom": 33, "magnetic_order": "none"}, "notes_on_the_results": {"notes": ["At the conduction-band bottom the band is so light that few k-points lie near it, so the shares within 0.3 eV of it may be off by 10 points.", "The rest of the states lies in shells that aren't named, such as most elements' outer s, or in no orbital, as between the atoms. At the conduction-band bottom it is so large that the named shells are a poor description. Most metals' empty p shells aren't projected on, so their neighbours' counts and shares take in part of that weight.", "The remaining notes are on the crystal's structure and ground state.", "Another structure of this formula, one from Alexandria in space group I-42d, lies 17 meV per atom below the crystal.", "In r²SCAN+rVV10, a gap as narrow as this crystal's is often half the real one, or less."]}, "run_times": {"this_property": ["Our DFT code, r²SCAN+rVV10 single point with density of states (8 atoms, 140 k-points, 896-point k-mesh for the density of states): 37 s on 16 vCPUs (AMD EPYC)."]}}